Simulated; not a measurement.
{"formula": "VAgAu4", "space_group": "Pmmm", "property": "plasma frequency and Fermi velocity", "method": {"name": "r²SCAN", "program": "The DFT code and BoltzTraP2 26.3.1", "known_error": "In our tests on 28 metals, its plasma frequencies missed the measured ones by 13% in the median and were mostly too high, most of all in the magnets Fe and FeSn, at 1.7 and 2.6 times the measured."}, "notes": ["BoltzTraP2 interpolated the bands from 448 irreducible k-points. The sums over the Fermi surface are at 300 K, without spin–orbit coupling. The plasma frequency is Drude's, unscreened. All electrons are taken to have one mean free path λ, which isn't calculated. Correlations that make electrons heavier are left out.", "These are the figures of the magnetic order that is given, and can change much with that order.", "The remaining notes are on the crystal's structure and ground state.", "r²SCAN can give a metal moments that are too large, or that the real one lacks, and can choose the wrong order."], "structure": {"cell": {"a": 3.06, "b": 3.779, "c": 8.878}, "sites": [["V", "1a", 0, 0, 0], ["Ag", "1h", 0.5, 0.5, 0.5], ["Au", "2q", 0, 0, 0.3299], ["Au", "2t", 0.5, 0.5, 0.1581]], "relaxed_in": "r²SCAN", "starting_structure": "a calculated one from the Alexandria database"}, "values": {"plasma_frequency_eV": 3.94, "rms_fermi_velocity_1e5_m_per_s": 4.79, "resistivity_times_mean_free_path_1e-16_ohm_m2": 16.9, "lowest_plasma_frequency_eV": 3.79, "highest_plasma_frequency_eV": 4.13, "resistivity_times_mean_free_path_along_best_axis_1e-16_ohm_m2": 14.1, "resistivity_times_mean_free_path_along_worst_axis_1e-16_ohm_m2": 18.9}, "ground_state": {"method": "r²SCAN", "program": "dft", "energy_above_hull_meV_per_atom": 30, "magnetic_order": "antiferromagnetic"}, "notes_on_the_results": {"notes": ["The plasma frequency is 4.13 eV along c, 3.90 along a and 3.79 along b, with a root mean square of 3.94. On their own k-mesh, these sums have 0.44 states per eV and atom at the Fermi level.", "The resistivity times λ is 14.1 × 10⁻¹⁶ Ω m² along c, 18.6 along a and 18.9 along b, with a harmonic mean of 16.9."]}, "run_times": {"this_property": ["r²SCAN single point with band energies, 6 runs (12 atoms, 500 k-points, spin-polarised): from 27 s (bands at 80 k-points) to 73 s (bands at 320 k-points) on 16 vCPUs (AMD EPYC), summing to 4.5 min.", "BoltzTraP2, band interpolation and Boltzmann transport, 3 runs (12 atoms): from 8 s (16 bands, 80 irreducible k-points) to 11 s (18 bands, 448 irreducible k-points) on 4 vCPUs (AMD EPYC), summing to 28 s.", "Together these used 73 vCPU-minutes."]}}